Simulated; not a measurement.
{"formula": "Ag2Nb4O11", "space_group": "R3c", "property": "spin–orbit splittings at the band edges", "method": {"name": "r²SCAN with spin–orbit coupling", "program": "dft", "known_error": "In our tests on 11 semiconductors with no atom heavier than tellurium, r²SCAN's split-off energies were typically 5% under the measured ones (in Carrier and Wei, arXiv:cond-mat/0403409), while its gaps are usually too narrow, and its spin splittings have had only one test against measurement (Sakano et al., arXiv:1205.3005)."}, "notes": ["The bands, and so the gap, were made self-consistent with spin–orbit coupling, with no atom moved.", "Coordinates of k are in the reciprocal axes of the conventional cell.", "The remaining notes are on the crystal's structure and ground state.", "A measured crystal that otherwise matches it is reported with a distortion to a lower symmetry, which the calculated one lacks.", "r²SCAN puts Cu's and Ag's filled d levels too high, so such a compound's gap is typically 0.8 to 1.5 eV too narrow, and can close."], "values": {"r²SCAN_gap_without_the_coupling_eV": 2.72, "r²SCAN_gap_with_the_coupling_eV": 2.64, "valence_top_at": "Γ", "conduction_bottom_at": "near k = (0.21, 0.21, 0)", "valence_spin_splitting_meV": 0, "valence_spin_splitting_coefficient_α_eV_Å": "under 0.05", "conduction_spin_splitting_meV": 24}, "measured": ["Measured: band gap 3.1 eV."], "structure": {"cell": {"a": 6.208, "c": 37.245}, "sites": [["Ag", "6a", 0, 0, 0], ["Ag", "6a", 0, 0, 0.1585], ["Nb", "6a", 0, 0, 0.3272], ["Nb", "18b", 0.0038, 0.3663, 0.0795], ["O", "6a", 0, 0, 0.2405], ["O", "6a", 0, 0, 0.4263], ["O", "18b", 0.0356, 0.2772, 0.3634], ["O", "18b", 0.0833, 0.3878, 0.4685], ["O", "18b", 0.0856, 0.4176, 0.2484]], "relaxed_in": "r²SCAN", "starting_structure": "a calculated one from the Materials Project"}, "ground_state": {"method": "r²SCAN", "program": "dft", "energy_above_hull_meV_per_atom": 5, "magnetic_order": "none"}, "notes_on_the_results": {"notes": ["Without the coupling, neither edge is a threefold level that lies clear of the other bands, so no split-off energy is given.", "Spins at the valence edge: the band's two branches lie within 1 meV of each other. Near Γ they have no splitting that is linear in k, or one with a coefficient under 0.05 eV Å.", "Spins at the conduction edge: the band's two branches lie 24 meV apart. The edge is a valley away from the k-points at which time reversal makes them meet, so it has no linear coefficient. Of such points the band comes nearest to the edge at the zone-boundary point k = (0, 0.5, 1), 74 meV higher, near which its branches part by 2αk, with α of 0.12 eV Å roughly along [1 2 0], under 0.05 along [1 0 0], and next to nothing at right angles to both.", "The remaining notes are on the crystal's structure and ground state.", "The crystal's relaxation began in space group R3 with 34 atoms in the primitive cell, and ended within 0.03 Å of the higher symmetry of space group R3c."]}, "run_times": {"this_property": ["r²SCAN+SOC single point with band energies (34 atoms, 32 k-points, with a search for the band edges over many further k-points): 1.8 min on 16 vCPUs (AMD EPYC)."]}}